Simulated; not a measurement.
{"formula": "K2HfH6", "space_group": "P-62m", "property": "point defect", "of": {"defect": "Zr on Hf's site"}, "method": {"name": "HSE06 supercell at one k-point, with the atoms held where r²SCAN left them after a search in PBEsol, and corrected for its size", "program": "VASP 6.6.1, with our DFT code for the band gap and the permittivities, and pydefect 0.10.1 for the correction", "known_error": "Twelve levels of V to Ni in five semiconductors, none an oxide or halide, lay 0.2 eV too near the valence band on average and up to 0.75; those tests had no 4d or 5d guest."}, "notes": ["Charges from +2 to −2 were calculated, in a supercell of 81 atoms whose images lie 9.8 Å apart. There, at one mean-value k-point, away from Γ, VASP relaxed 17 defect structures with PBEsol, and then, with r²SCAN, the best at each charge that the defect held. A relaxation stops, often at its first step in the second functional, once it is predicted to gain under 4 meV more in the first or 8 meV in the second, and that gain is counted. One that runs out of steps may have up to 50 meV left. The size correction (after Kumagai and Oba) uses a static permittivity of 5.9 to 8.9 by axis.", "Where Zr has a partly filled d or f shell, its levels are less sure, since its structures and spins come from semilocal functionals, and a hybrid too can misplace such a shell.", "An electron that might trap itself beside it wasn't sought. This Zr has no valence electron left to give once the defect's charge is 0, so at +2 the further holes are on the host's atoms. Only the nearest neighbours are listed, so longer bonds may be left out.", "The remaining notes are on the crystal's structure and ground state.", "The gap in r²SCAN is typically 20 to 30% too narrow, by our tests."], "caution": "Some of these results are doubtful; see the notes after them.", "structure": {"cell": {"a": 6.318, "c": 3.257}, "sites": [["K", "2c", "1/3", "2/3", 0], ["Hf", "1b", 0, 0, 0.5], ["H", "3f", 0.1972, 0, 0], ["H", "3g", 0.6916, 0, 0.5]], "relaxed_in": "r²SCAN", "starting_structure": "a guess, made by putting other elements into another crystal's structure, and relaxing or resizing it with learned potentials"}, "values": {"host_band_gap_eV": 4.88, "stable_charges": null, "transition_levels": [{"charges": "+2/0", "above_valence_band_eV": null, "below_conduction_band_eV": null}]}, "ground_state": {"method": "r²SCAN", "program": "our DFT code", "energy_above_hull_meV_per_atom": 0, "magnetic_order": "none"}, "notes_on_the_results": {"notes": ["VASP then ran HSE06 on five of the defect's structures and on the perfect cell, with the atoms held. Those are the states that were stable in r²SCAN or might become so, with any other spin that lay lowest in PBEsol but that neither of the two could hold, and the hybrid hasn't tested any other charge. The valence-band top is the perfect cell's highest level, moved by r²SCAN's step from its k-point to the true top, and the gap of 4.9 eV is HSE06's by our DFT code. These values leave out spin–orbit coupling, which narrows the ground state's gap by 0.10 eV.", "The study in r²SCAN has these doubts. A hole traps itself beside it by 0.86 eV, and in the perfect crystal by 0.85 eV, so the defect hardly binds it, and the energy and levels at a charge of +1 aren't counted. Whether a charge more positive than 0 is stable isn't known, since that turns on an energy that this method can't give. The hybrid ran only on its structures, so a level beside a charge of +1 isn't settled here either.", "As the Fermi level rises through the gap, the defect's charge seems to go from +2 to 0. (+2/0) isn't settled, and came out 0.89 eV above the valence-band top and 3.99 eV below the conduction-band bottom. It takes more than one electron at once (negative U), and there the charge +1 lies 0.31 eV higher. No negative state was found to be stable in the gap (though the crossing (0/−1) lies only 0.05 eV inside the conduction band).", "Counting from the valence-band top, the study from r²SCAN's energies, in the same gap, has (+2/+1) at 0.81 eV; (+1/0) at 0.86 eV; (0/−1) at 4.81 eV. That study's energy at a charge of +1 isn't plain r²SCAN's, whose self-interaction tends to spread a carrier. The trapped hole's energy is taken from its orbital, as calculated in the same structure without that carrier. Not all of that study's levels are settled.", "At a charge of 0, it has 9 H at 1.97 to 2.07 Å, where Hf had 9 H at 1.95 to 2.05 Å. At a charge of +2, it has 9 H at 1.90 to 2.29 Å, where Hf had 9 H at 1.95 to 2.05 Å, and lies 0.3 Å off the site, and one H atom has moved 2.2 Å off its site, and two H have formed a bond of 0.84 Å.", "At a charge of +2, HSE06 leaves a force of 0.7 eV/Å, net of any in the perfect cell, on an atom, so that state might gain up to some tenths of an eV by relaxing. With self-interaction taken out, the study in r²SCAN traps a hole 0.86 eV from the valence-band top, at a charge of +1. Methods can differ by half an eV or more on such a carrier, even on one structure.", "HSE06 often makes so wide a gap too narrow, by a few tenths of an eV or, in the widest, by over 2 eV, so levels may lie further from one edge or both than is given, and one just inside the true gap may be missed."]}, "run_times": {"this_property": ["Our DFT code, r²SCAN single point (9 atoms, 112 k-points): 7 s on 4 vCPUs (Intel Xeon).", "Our DFT code, HSE06 single point with band energies (9 atoms, 54 k-points, bands at 4 k-points): 17 s on 16 vCPUs (Intel Xeon).", "Our DFT code, r²SCAN single point with band energies (9 atoms, 225 k-points, bands at 4 k-points): 13 s on 4 vCPUs (Intel Xeon).", "Our DFT code, r²SCAN DFPT Γ-point phonons, permittivity and Born charges with their ground state (9 atoms, 112 k-points, further k-points of its own for the field's response): 12 s on 16 vCPUs (Intel Xeon).", "pydefect, finite-size charge corrections, 30 runs: 2 to 10 s each on 4 vCPUs, summing to 92 s.", "Its runs, timed or not, include those on the perfect crystal, and the semilocal search for the defect's structures."]}}